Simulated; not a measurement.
{"formula": "V2W4Mo3", "space_group": "P-3m1", "property": "electric field gradients and quadrupole couplings", "method": {"name": "r²SCAN", "program": "dft", "known_error": "In our tests on 74 crystals, 83 quadrupole couplings of various elements lay typically 10% from the measured ones, and within 25% four times in five, though small ones can be far off."}, "notes": ["The gradients are for atoms at rest. Vzz is the tensor's principal value of largest size. A coupling is the size of eQVzz/h, for the isotope's tabulated quadrupole moment Q (Stone, IAEA, INDC(NDS)-0833, 2021). A site's number counts its element's sites in the structure's order.", "Spin–orbit coupling is left out, which can move the gradients at and beside W. In our tests it moved some heavy elements' by next to nothing, and Bi's in Bi₂Se₃ by over half.", "We haven't compared a gradient at W1 and W2 with measurement, so the known error doesn't cover it."], "caution": "Some of these results are doubtful; see the notes after them.", "values": {"sites": {"V": {"Vzz_1e21_V_per_m2": 0.35, "asymmetry": 0.0, "Vzz_axis": "along c (along its bonds to Mo and W)", "isotope": "51V", "quadrupole_coupling_size_MHz": 0.437, "highest_NQR_line_MHz": 0.094}, "W1": {"Vzz_1e21_V_per_m2": -2.37, "asymmetry": 0.0}, "W2": {"Vzz_1e21_V_per_m2": -0.57, "asymmetry": 0.0}, "Mo1": {"Vzz_1e21_V_per_m2": 0.48, "asymmetry": 0.0, "isotope": "95Mo", "quadrupole_coupling_size_MHz": 0.255, "highest_NQR_line_MHz": 0.076}, "Mo2": {"Vzz_1e21_V_per_m2": 0.36, "asymmetry": 0.0, "isotope": "95Mo", "quadrupole_coupling_size_MHz": 0.191, "highest_NQR_line_MHz": 0.057}}}, "structure": {"cell": {"a": 4.412, "c": 8.103}, "sites": [["V", "2d", "1/3", "2/3", 0.2223], ["W", "2c", 0, 0, 0.3314], ["W", "2d", "1/3", "2/3", 0.8884], ["Mo", "1a", 0, 0, 0], ["Mo", "2d", "1/3", "2/3", 0.5559]], "relaxed_in": "r²SCAN", "starting_structure": "a calculated one from the Alexandria database"}, "ground_state": {"method": "r²SCAN", "program": "dft", "energy_above_hull_meV_per_atom": 17, "magnetic_order": "none"}, "notes_on_the_results": {"notes": ["At V, a coarser mesh of k-points changes the gradient by 5%.", "By Löwdin's projections, V's d orbitals hold 3.92 electrons, and dxy + dx²−y² − (dxz + dyz)/2 − dz² is +0.03, with z along the axis of Vzz. These counts move charge from anions to cations, so they compare only between sites with like neighbours, and to about 0.03 electron. A positive imbalance makes Vzz more positive, but uneven p orbitals, which aren't counted, often outweigh it.", "At W1, W2, Mo1 and Mo2, a coarser mesh of k-points may change the gradient by up to a quarter, or by 0.04 × 10²¹ V/m² where it is small."]}, "run_times": {"this_property": ["r²SCAN single point with electric field gradients, 2 runs (9 atoms): 11 s (1,800 k-points) and 18 s (3,630 k-points) on 16 vCPUs (AMD EPYC).", "r²SCAN single point (9 atoms, 726 k-points): 20 s on 4 vCPUs (AMD EPYC).", "Together these used 9.1 vCPU-minutes."]}}